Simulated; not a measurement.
{"title": "Selective deposition: the packing of a layer of BuNH₂ [butylamine] on bare Mo(110)", "series": [{"series": "Selective deposition: a layer of BuNH₂ [butylamine] on each surface", "what_changes": "the surface"}, {"series": "Selective deposition: a layer of each inhibitor on bare Mo(110)", "what_changes": "the inhibitor"}], "layer": "a layer of C₄H₁₀N from BuNH₂, held by N–Mo bonds", "equation": "BuNH₂ → C₄H₁₀N* + ½ H₂", "notation": "A star marks what is bound to the surface.", "method": {"slab": "The slab was cut from the bulk crystal, with 4 atomic layers. The lowest 2 are held at the bulk's places. Its pattern was then repeated in a wider cell. For this record DFT relaxed all but the 44 held atoms of the slab's 88 (Mo₈₈), in a periodic cell of 12.96 by 13.34 Å at 117° (1.54 nm²) that is 27.5 Å high.", "dft": "Plane-wave PAW DFT, with a cutoff of 510 eV (around which the plane waves fade out), a 2×2 mesh of k-points shifted from Γ by 0.5 and 0.5 of a step, Gaussian smearing of 0.2 eV and a dipole correction. Each gas is one molecule in a box, at the same cutoff. Structures were converged on r²SCAN+rVV10's own forces, nearly always to 0.04 eV/Å, and to 0.1 unless a doubt says otherwise, by our optimiser, in which a learned potential only chooses the next point. Each energy is then a single point with a search for lower electronic states, magnetic ones included. The values in optB88-vdW, rev-vdW-DF2 and RPBE are such single points on r²SCAN+rVV10's structures, and not those methods' own minima or saddles. RPBE has no dispersion term, so can put a state that dispersion binds, as it does a large adsorbed molecule, far too high.", "form": "Its form is the product of a first reaction on the clean face: scission of its N–H bond. Our rule on r²SCAN+rVV10's rates picked it as the likeliest to last, of the forms that were calculated. The hydrogen that it leaves on the face is taken to go as H₂, with no barrier calculated. The fragment may well go on to lose more, which this layer leaves out.", "search": "Molecules were added one at a time, from 981 starts in all, which the potential PET-MAD (PET-MAD-S 1.6, learned from r²SCAN without spin), with D3(BJ) added, relaxed and ranked. The molecules could change their sites, and evenly spaced starts were tried too. The best were also annealed from 450 K with a second learned potential. At each listed coverage DFT took a few steps from the best few of each search, and relaxed the lowest. A lower packing may exist."}, "known_errors": ["This method's transition states missed our check against measurements: r²SCAN+rVV10 put 18 of 19, mostly of small molecules on silicon and metals, lower against the gas than experiments do, and was off by 0.38 eV on average (76% of their mean size, or 3.7 decades in a rate at 250 °C), and rev-vdW-DF2 by 0.30 eV (59%). A second check judged r²SCAN+rVV10's mean errors by pass marks that we fixed beforehand. Its measurements are mostly of small molecules, and its desorptions mostly of weakly bound ones, near 200 K. The 55 free-energy barriers to desorption from metals were 22% off, mostly too high, which passes, but is no better than guessing one value for all (rev-vdW-DF2 was 30% off, mostly too low, and misses). Without Au and Ag r²SCAN+rVV10's error is 32%, which would miss. The 31 on bare oxides and graphite were 18% off, which passes (rev-vdW-DF2 was 29% off, and misses). The 20 prefactors of desorption were 1.5 decades off, mostly too high, which only just passes, but is no better than guessing one value for all. The 16 free-energy barriers to a first reaction on metals were 26% off, mostly too low, which misses (rev-vdW-DF2 was 26% off, mostly too low, and misses). The 14 free-energy barriers to a layer's decomposition on metals were 51% off, mostly too high, which misses, and is no better than guessing one value for all (rev-vdW-DF2 was 50% off, and misses). The worst was four times too high, in a perfect layer that left its fragments no free site, and 3 more layers gave no value. The 10 chances that a precursor reacts at a collision were 4.2 decades off, too high in 8, which misses, and is no better than guessing one value for all (rev-vdW-DF2 was 4.0 decades off, too high in 8, and misses). About half of those references are our estimates from the dose that saturates a face, whereas the calculation is for its best site. The 12 chances that H₂ or CH₄ reacts at a collision with a metal were 1.6 decades off, too high in 12, which passes (rev-vdW-DF2 was 1.0 decades off, too high in 10, and passes). The 43 full layers' densities were 27% off, which misses. On metals the outcome was right for 42 of 43 molecules that react on heating, and 18 of 27 that leave whole, which misses. Another 5 of its slowest cases hadn't ended. No rate was checked for a precursor of Mo, Ru or Hf, on a native oxide, or for any precursor on a layer.", "Of 30 random early layers that were searched again, twice as hard and from another seed, 28 (nine on conductors) were compared in r²SCAN+rVV10, as the other two had since been given another form. The full layer's count changed in 10 (36%), by one molecule in seven and by two in three, so its density is rough. At the same coverage the mean energy of adding moved by 0.05 eV on average (4% of its mean size), either way. The first molecule's moved by over 0.1 eV in five, and by 0.69 eV (32%) at most.", "Every molecule takes one form, that of the first on the clean face, and counts only if it lies about as close to the face as that. Later reactions, such as further bonds to the face or cross-links, are left out, as are the barriers to adding each molecule. The cell holds a whole number of molecules, so the density comes in steps of 0.65 per nm². A real layer has disorder and gaps that so small a cell can't show.", "Energies are electronic ones, extrapolated to no smearing, with no zero-point, thermal or entropy terms and no spin–orbit coupling. They hold for this slab and coverage, and the slab's size wasn't varied for this case.", "These are calculated steps on ideal slabs, and no forecast of whether or where a film grows, even where the methods agree. A rule that we built on such steps called 22 of 50 published cases of selective deposition rightly (44%), where always saying “no selectivity” gets 25."], "coverages": {"about": "An energy of adding is the equation's, for each molecule that was added since the row before, and is negative where that is favourable. Heights are those of each molecule's top atom above the clean face's four highest heavy atoms. The hidden share and the widest opening (a circle's diameter) are of the molecules' van der Waals spheres, seen from straight above. The spacing is the mean distance to the nearest molecule's foot. Charges are Bader's, for each molecule's largest fragment. All but the energies are r²SCAN+rVV10's.", "in_order": [{"molecules": 0, "per_nm2": 0.0, "dipole_e_Å": 0.1, "work_function_eV": 4.76}, {"molecules": 1, "per_nm2": 0.7, "energy_of_adding_eV": {"r²SCAN+rVV10": -1.77, "rev-vdW-DF2": -1.66, "optB88-vdW": -1.71, "RPBE": -0.5}, "bonds_to_the_face": {"N–Mo": {"for_each_molecule": 2.0, "mean_Å": 2.18}}, "heights_Å": [5.0], "spacing_Å": 13.0, "hidden_share": 0.2, "widest_opening_Å": 9.0, "charge_e": -0.56, "dipole_e_Å": 0.58, "work_function_eV": 4.19}, {"molecules": 2, "per_nm2": 1.3, "bonds_to_the_face": {"N–Mo": {"for_each_molecule": 2.0, "mean_Å": 2.18}}, "heights_Å": [5.1, 5.6], "spacing_Å": 5.2, "hidden_share": 0.39, "widest_opening_Å": 7.5, "charge_e": -0.57, "dipole_e_Å": 0.88, "work_function_eV": 3.84}, {"molecules": 3, "per_nm2": 2.0, "bonds_to_the_face": {"N–Mo": {"for_each_molecule": 2.0, "mean_Å": 2.18}}, "heights_Å": [4.8, 5.4, 6.2], "spacing_Å": 4.6, "hidden_share": 0.54, "widest_opening_Å": 6.5, "charge_e": -0.59, "dipole_e_Å": 1.19, "work_function_eV": 3.47}, {"molecules": 4, "per_nm2": 2.6, "bonds_to_the_face": {"N–Mo": {"for_each_molecule": 2.0, "mean_Å": 2.19}}, "heights_Å": [4.7, 5.5, 6.0, 6.1], "spacing_Å": 4.1, "hidden_share": 0.75, "widest_opening_Å": 3.4, "charge_e": -0.6, "dipole_e_Å": 1.31, "work_function_eV": 3.32}, {"molecules": 5, "per_nm2": 3.3, "bonds_to_the_face": {"N–Mo": {"for_each_molecule": 2.0, "mean_Å": 2.2}}, "heights_Å": [4.6, 4.9, 5.0, 5.6, 6.0], "spacing_Å": 4.3, "hidden_share": 0.92, "widest_opening_Å": 1.5, "charge_e": -0.62, "dipole_e_Å": 1.64, "work_function_eV": 2.93}, {"molecules": 6, "per_nm2": 3.9, "bonds_to_the_face": {"N–Mo": {"for_each_molecule": 2.0, "mean_Å": 2.19}}, "heights_Å": [4.8, 5.7, 6.2, 6.3, 6.4, 6.5], "spacing_Å": 4.5, "hidden_share": 0.94, "widest_opening_Å": 1.4, "charge_e": -0.6, "dipole_e_Å": 1.64, "work_function_eV": 2.92}, {"molecules": 7, "per_nm2": 4.6, "bonds_to_the_face": {"N–Mo": {"for_each_molecule": 2.0, "mean_Å": 2.19}}, "heights_Å": [6.3, 6.5, 6.5, 6.6, 6.6, 6.7, 7.1], "spacing_Å": 4.2, "hidden_share": 0.96, "widest_opening_Å": 1.4, "charge_e": -0.59, "dipole_e_Å": 1.72, "work_function_eV": 2.82}, {"molecules": 8, "per_nm2": 5.2, "bonds_to_the_face": {"N–Mo": {"for_each_molecule": 2.0, "mean_Å": 2.19}}, "heights_Å": [6.0, 7.0, 7.0, 7.1, 7.2, 7.3, 7.5, 7.5], "spacing_Å": 3.5, "hidden_share": 0.98, "widest_opening_Å": 0.8, "charge_e": -0.58, "dipole_e_Å": 1.74, "work_function_eV": 2.8}, {"molecules": 9, "per_nm2": 5.9, "is": "the full layer", "bonds_to_the_face": {"N–Mo": {"for_each_molecule": 2.0, "mean_Å": 2.19}}, "heights_Å": [7.0, 7.1, 7.2, 7.3, 7.4, 7.4, 7.5, 7.6, 7.6], "spacing_Å": 3.5, "hidden_share": 1.0, "widest_opening_Å": 0.1, "charge_e": -0.58, "dipole_e_Å": 1.83, "work_function_eV": 2.69}, {"molecules": 10, "per_nm2": 6.5, "is": "one more than the full layer", "bonds_to_the_face": {"N–Mo": {"for_each_molecule": 2.2, "mean_Å": 2.23}}, "heights_Å": [7.4, 7.5, 7.6, 7.6, 7.6, 7.6, 7.7, 7.7, 7.7, 7.7], "spacing_Å": 3.1, "hidden_share": 0.99, "widest_opening_Å": 0.5, "charge_e": -0.58, "dipole_e_Å": 2.0, "work_function_eV": 2.49}]}, "full_layer": {"criterion": "By our own criterion the layer is full once further molecules would each gain over 1.2 eV less than the first, on average. That is, roughly and within bounds of our own, how much more weakly a molecule could bind and still be taken up and stay at 200 °C.", "molecules": 9, "per_nm2": 5.9, "count_by_each_method_among_the_listed_coverages": {"r²SCAN+rVV10": 9, "rev-vdW-DF2": 9, "optB88-vdW": 9, "RPBE": 7}}, "values": [{"quantity": "the energy of adding the first molecule", "eV": {"r²SCAN+rVV10": -1.77, "rev-vdW-DF2": -1.66, "optB88-vdW": -1.71, "RPBE": -0.5}, "agreement": "The slab's 3 methods with dispersion agree on the sign, and span 0.11 eV, or 6% of r²SCAN+rVV10's value. RPBE, without dispersion, has the same sign as r²SCAN+rVV10."}, {"quantity": "the mean energy of adding a molecule, up to the full layer", "eV": {"r²SCAN+rVV10": -1.55, "rev-vdW-DF2": -1.46, "optB88-vdW": -1.61, "RPBE": -0.06}, "agreement": "The slab's 3 methods with dispersion agree on the sign, and span 0.15 eV, or 10% of r²SCAN+rVV10's value. RPBE, without dispersion, has the same sign as r²SCAN+rVV10."}], "notes": ["On a 3×3 mesh of k-points, r²SCAN+rVV10 moves the first molecule's energy by -0.01 eV (0%).", "On a 3×3 mesh of k-points, r²SCAN+rVV10 moves the full layer's mean energy by +0.00 eV (0%)."], "structure": {"about": "The full layer as r²SCAN+rVV10 relaxed it, in Å, without the hydrogens on carbon. The vacuum lies along +z.", "cell_in_the_plane": [[12.96, 0.0], [-6.1, 11.86]], "molecules": ["C 1.04 7.19 18.88; C 0.13 7.40 17.67; C 0.37 6.38 16.57; C -0.61 6.50 15.40; N -0.49 5.40 14.43; H -0.41 4.54 14.96", "C -0.90 11.13 19.00; C -1.82 11.49 17.84; C -1.62 10.61 16.62; C -2.58 10.91 15.48; N -2.45 9.95 14.38; H -2.37 9.02 14.81", "C 2.90 2.72 19.29; C 2.11 3.27 18.12; C 2.45 2.64 16.77; C 1.58 3.19 15.65; N 1.78 2.53 14.35; H 1.81 1.53 14.57", "C 3.95 9.80 18.94; C 3.03 10.13 17.77; C 3.27 9.23 16.56; C 2.30 9.47 15.42; N 2.45 8.47 14.35; H 2.52 7.55 14.80", "C 8.13 1.94 19.12; C 7.20 2.36 17.99; C 7.43 1.60 16.70; C 6.51 2.03 15.57; N 6.67 1.17 14.39; H 6.71 0.21 14.73", "C 11.08 4.46 19.23; C 10.13 4.91 18.12; C 10.33 4.16 16.81; C 9.46 4.70 15.69; N 9.68 4.06 14.39; H 9.73 3.05 14.59", "C 8.85 8.69 18.94; C 8.00 8.96 17.70; C 8.29 7.97 16.58; C 7.40 8.14 15.35; N 7.53 7.03 14.41; H 7.58 6.17 14.95", "C 6.84 12.37 19.11; C 5.96 12.82 17.95; C 6.22 12.03 16.68; C 5.32 12.41 15.52; N 5.51 11.50 14.38; H 5.57 10.56 14.77", "C 5.95 5.73 19.22; C 5.03 5.28 18.10; C 5.42 5.87 16.75; C 4.51 5.42 15.61; N 4.60 6.27 14.41; H 4.51 7.23 14.74"], "atoms_of_the_face_that_they_are_bonded_to": "Mo 6.11 6.46 12.81; Mo 4.23 11.31 12.64; Mo 3.78 8.71 12.59; Mo 3.42 5.83 12.65; Mo 7.98 1.60 12.67; Mo 1.16 8.08 12.66; Mo 0.76 5.46 12.66; Mo 5.37 1.06 12.64; Mo -1.15 10.26 12.64; Mo -1.90 4.85 12.81; Mo 3.05 3.24 12.70; Mo -3.77 9.70 12.66; Mo 8.76 7.05 12.63; Mo 8.42 4.25 12.62; Mo 0.43 2.63 12.60; Mo -0.03 -0.01 12.66"}, "run_times": ["search for a layer's packing with the learned potential PET-MAD and D3(BJ), 11 runs (103 to 253 atoms): 270 to 1,280 s each on 32 vCPUs (AMD EPYC, Intel Xeon).", "r²SCAN+rVV10 relaxation, with the learned potential PET-MAD choosing the steps, 3 runs (88 to 208 atoms): 139 to 372 s each on 16 vCPUs (AMD EPYC).", "r²SCAN+rVV10 single point, with a search for lower electronic states, 13 runs (88 to 238 atoms): 860 to 1,760 s each on 16 vCPUs (AMD EPYC, Intel Xeon).", "anneals by molecular dynamics, and relaxations with a learned potential, and not DFT, 10 runs (103 to 238 atoms): 126 to 171 s each on one shared H100.", "r²SCAN+rVV10 start of a relaxation, with the learned potential PET-MAD choosing the steps, 50 runs (103 to 238 atoms): 147 to 924 s each on 16 vCPUs (AMD EPYC, Intel Xeon).", "r²SCAN+rVV10 relaxation of a molecule in the DFT code, with the learned potential PET-MAD choosing the steps, 2 runs (2 to 16 atoms): 13 to 57 s each on 8 vCPUs (AMD EPYC, Intel Xeon).", "r²SCAN+rVV10 single point of a molecule in the DFT code, with a search for lower electronic states, 2 runs (2 to 16 atoms): 14 to 154 s each on 8 vCPUs (AMD EPYC, Intel Xeon).", "search for a layer's weakest molecule with the learned potential PET-MAD and D3(BJ) (223 atoms): 105 s on 16 vCPUs (AMD EPYC).", "rev-vdW-DF2 single point, with a search for lower electronic states, 11 runs (88 to 238 atoms): 424 to 2,124 s each on 16 vCPUs (AMD EPYC, Intel Xeon).", "optB88-vdW single point, with a search for lower electronic states, 11 runs (88 to 238 atoms): 414 to 1,489 s each on 16 vCPUs (AMD EPYC, Intel Xeon).", "RPBE single point, with a search for lower electronic states, 11 runs (88 to 238 atoms): 469 to 1,412 s each on 16 vCPUs (AMD EPYC, Intel Xeon).", "rev-vdW-DF2 single point of a molecule in the DFT code, with a search for lower electronic states, 2 runs (2 to 16 atoms): 14 to 28 s each on 8 vCPUs (AMD EPYC).", "optB88-vdW single point of a molecule in the DFT code, with a search for lower electronic states, 2 runs (2 to 16 atoms): 14 to 31 s each on 8 vCPUs (AMD EPYC).", "RPBE single point of a molecule in the DFT code, with a search for lower electronic states, 2 runs (2 to 16 atoms): 7 to 17 s each on 8 vCPUs (AMD EPYC).", "r²SCAN+rVV10 single point, with a search for lower electronic states, 3 runs (88 to 223 atoms): 691 to 865 s each on 32 vCPUs (AMD EPYC)."]}